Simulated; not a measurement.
{"formula": "MnPO4·H2O", "space_group": "C2/c", "property": "magnetic ground state among collinear orders", "method": {"name": "r²SCAN+U (U = 1.7 eV on Mn)", "program": "dft", "known_error": "On oxides and halides with a U in our tests, it told rightly whether a magnet has a net moment or is an antiferromagnet in 158 of 184, missed measured ordered moments by 0.3 μB on average, and gave an order to 10 of 11 that really have none. Its competing phases and elements may have used one too. Put on one zero, their energies agreed within 0.13 meV per atom in nine of ten, but about one magnetic run in fifty ended in another state."}, "notes": ["The moments are spins alone, and a site's is that within a sphere whose radius is about 0.4 of its atom's shortest bond.", "In our tests on oxides, the gap in r²SCAN with a U missed measured ones by 0.5 eV on average, and was about as often too wide as too narrow."], "caution": "Some of these results are doubtful; see the notes after them.", "values": {"magnetic_order": "antiferromagnetic", "kind_of_order_is_decided_in_this_method": true, "net_moment_μB_per_formula_unit": 0.0, "site_moments_μB": {"Mn": [3.34, -3.34]}, "list_of_orders": [{"order": "the ground state's order (spins opposed in all of the Mn–Mn pairs at 3.99 Å and all at 5.11 Å)", "energy_meV_per_magnetic_atom": -7.1}, {"order": "spins opposed in all of the Mn–Mn pairs at 3.99 Å and half at 5.11 Å", "energy_meV_per_magnetic_atom": -6.7}, {"order": "spins opposed in all of the Mn–Mn pairs at 3.99 Å and none at 5.11 Å", "energy_meV_per_magnetic_atom": -3.0}, {"order": "spins opposed in half of the Mn–Mn pairs at 3.99 Å and all at 5.11 Å", "energy_meV_per_magnetic_atom": -1.7}, {"order": "parallel spins", "energy_meV_per_magnetic_atom": 0}]}, "structure": {"cell": {"a": 6.864, "b": 7.574, "c": 7.396, "beta": 112.02}, "sites": [["Mn", "4c", 0.25, 0.25, 0], ["H", "8f", 0.088, 0.0238, 0.7033], ["P", "4e", 0, 0.4226, 0.25], ["O", "4e", 0, 0.8999, 0.25], ["O", "8f", 0.0368, 0.306, 0.0969], ["O", "8f", 0.1971, 0.461, 0.8452]], "relaxed_in": "r²SCAN+U (U = 1.7 eV on Mn)", "starting_structure": "a measured one from the Crystallography Open Database"}, "ground_state": {"method": "r²SCAN+U", "program": "dft", "energy_above_hull_meV_per_atom": 0}, "notes_on_the_results": {"notes": ["By their coarse meshes of k-points, the list's energies can be several meV off.", "Spins are opposed in all of the Mn–Mn pairs at 3.99 Å and in all at 5.11 Å. The spins form alternating (100) layers, 3.2 Å apart.", "This is the lowest state found from nine collinear starts. The list's distances and energies, per Mn, are from rougher runs with fewer k-points, on the structure relaxed from parallel spins. With the full k-points, and relaxed only where that promised a gain, this state lies 7.1 meV per Mn below parallel spins. Relaxing this order promised next to no gain, so its structure is the one to which the parallel start relaxed. The list leaves out further states, from −1.5 up.", "The electrons with a U may settle in several states, and this is the lowest that a search found in this cell."]}}